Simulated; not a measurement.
{"step": "Si• + NH₃ → Si–NH₂ + H", "site": "a dangling bond on Si, backed by three Si", "place": "0.6 Å into the Si from interface 1, the upper (001) face of Si under HfO₂", "stack": "HfO₂ on Si(001)", "series": ["a molecule that passivates one dangling bond and frees an H atom (at H111, a dangling bond on Si, backed by three Si) in a stack of HfO₂ on Si(001), by the molecule", "the step X• + NH₃ → X–NH₂ + H (X is the site's own atom), at the dangling bonds in a stack of HfO₂ on Si(001)"], "model": "The clean cell has 237 atoms and is 10.9 × 10.9 Å in the plane. It repeats 17 Å of Si and 14 Å of amorphous HfO₂, with no vacuum. The cell is a periodic stack of 17 Å of Si(001), at its own r²SCAN lattice in the plane, and 14 Å of amorphous HfO₂, of about 10.0 g/cm³. The channel's two faces have 24 Si–O and 4 Si–H bonds, and 2 Si–Si between their own atoms. The film has just enough oxygen to close every shell. The learned potentials NEP89 and PET-MAD melted the film and cooled it over about 160 ps, with restraints that kept the faces' chosen bonds, the layers and a small dipole, and kept it from crystallising. It was chosen from several such quenches for a clean gap and a weak field in the channel, in r²SCAN. r²SCAN made and undid 24 defects in it, to let it settle, and relaxed its atoms and its period. A real interface has many local structures, and this is only one model.", "method": "Plane-wave PAW DFT in our DFT code, with waves that fade out about a cutoff of 510 eV and end at 561, the one k-point (¼, ¼, ¼) and 0.01 eV of Gaussian smearing. A model of springs sketched routes for this step, with its possible partners and the sides from which they meet. PET-MAD and another learned potential followed those, and proposed 8 routes. The meta-GGA r²SCAN took a single point at each one's top, and relaxed the ends of each, with all atoms free in a fixed lattice. It ran a climbing-image nudged elastic band of five inner images on 3 of them, and the one with about the lowest top is given, with a preference for the named bonds and for low ends. The screened hybrid HSE06 then relaxed that route's ends and band again. The values in the double range-separated hybrid HISS and the long-range corrected hybrid LC-ωPBE are single points on HSE06's structures. The values in r²SCAN+rVV10 and the GGA RPBE are single points on r²SCAN's structures. The periodic images of each stage's fitted dipole are removed by this study's own model of layered dielectrics. Every functional's start, top and end were solved with a search for lower electronic states. This is one step at one site of one model, and another mechanism can be lower. The energies have no vibrations, tunnelling or temperature.", "known_errors": "Against 10 measured activation energies of H₂'s reaction with dangling bonds and of the H's loss, with zero-point terms, HSE06 was 0.35 eV off on average (16% of their size). That missed our marks, but beat predicting no change between like cases. The others' mean misses were: HISS 0.36 eV (17%), r²SCAN 0.39 eV (18%). At the Si and Ge of a channel, its barriers counted from H₂ in the gas were on average 0.33 eV too low (21%), and its energies to free an H atom 0.48 eV too high (18%). Some of the measured barriers count from H₂ dissolved in the oxide, which could move that first error by 0.1 eV (6%) either way. Those are all in Si, SiGe, SiC or SiO₂, and no other material's, passivant's or step's energy was checked. In 162 cases drawn at random, a wider search from another seed found a top over 0.1 eV lower in r²SCAN for 11, by up to 1.05 eV (65% of its barrier). In 124 cases, VASP's r²SCAN barrier on the same structures differed by 0.01 eV on average (0.9%). A site alone was relaxed once from the clean stack's structure, with no search for lower forms. ", "notes": ["In HSE06 and r²SCAN the step between the relaxed ends differs from its name, as Si100–N238 is bonded at both ends.", "In HSE06 and r²SCAN the H that is given off ends bonded to Si90, and not as a free atom.", "In r²SCAN another route's end, with the products placed otherwise, lies 0.09 eV under this one's, so the barrier from there is that much higher.", "In HSE06, HISS, LC-ωPBE, r²SCAN, r²SCAN+rVV10 and RPBE the start has an electron in the stack's own bands, or on atoms further from the site. Its energy then may depend on this thin cell, so no barrier or reaction energy uses it."], "conventions": "The reaction energy is the end's less the start's. Each is this route's own local minimum, with the reactants or the products side by side, and their lowest form can lie well under it. Atoms keep their numbers in the clean stack, but for added ones and the site's own H, which follow those, and z runs across the layers. Each near atom is given in one periodic image, so a bond may cross the cell's edge. An IAO charge is an atom's charge in our DFT code's intrinsic atomic orbitals.", "bonds_in_HSE06": {"broken": ["Si85–Si90", "N238–H241"], "formed": ["Si90–H241", "Hf224–N238"]}, "reverse_barrier_eV": {"HSE06": 0.8, "HISS": 0.85, "LC-ωPBE": 0.84, "r²SCAN": 0.81, "r²SCAN+rVV10": 0.81, "RPBE": 0.78}, "eV over the neutral dangling bond alone and NH₃ in the gas": {"top": {"HSE06": 1.69, "HISS": 1.63, "LC-ωPBE": 1.57, "r²SCAN": 1.39, "r²SCAN+rVV10": 1.11, "RPBE": 2.32}, "end": {"HSE06": 0.89, "HISS": 0.77, "LC-ωPBE": 0.73, "r²SCAN": 0.58, "r²SCAN+rVV10": 0.3, "RPBE": 1.54}}, "paths": {"HSE06": {"distance_along_it_angstrom": [0.0, 1.02, 1.89, 2.71, 3.59, 4.59, 5.54], "uncorrected_energy_eV": [0.0, 0.17, 0.43, 1.48, 1.97, 1.35, 1.18], "lengths_angstrom": {"Si85–Si90": [2.38, 2.38, 2.39, 2.41, 2.4, 2.71, 3.24], "Si90–H241": [5.18, 4.55, 4.06, 3.63, 2.88, 1.66, 1.53], "Hf224–N238": [3.44, 3.3, 3.17, 2.87, 2.78, 2.69, 2.63], "N238–H241": [1.03, 1.02, 1.01, 1.21, 2.12, 2.99, 2.87]}}, "r²SCAN": {"distance_along_it_angstrom": [0.0, 0.88, 1.78, 2.62, 3.49, 4.51, 5.37], "uncorrected_energy_eV": [0.0, 0.13, 0.4, 1.6, 1.78, 1.17, 0.98], "lengths_angstrom": {"Si85–Si90": [2.39, 2.39, 2.39, 2.41, 2.41, 2.71, 3.2], "Si90–H241": [5.2, 4.67, 4.14, 3.66, 2.94, 1.71, 1.54], "Hf224–N238": [3.44, 3.31, 3.18, 2.92, 2.78, 2.66, 2.61], "N238–H241": [1.03, 1.03, 1.02, 1.32, 2.11, 2.98, 2.89]}}}, "hydrogen's_vibrations_in_r²SCAN": {"moving_atoms_with_all_others_held": ["H241"], "harmonic_modes_per_cm": {"start": [1102, 1206, 3172], "top": ["126i", 542, 565], "end": [617, 724, 1869]}, "zero_point_energy_to_add_eV": {"barrier": {"H": -0.271, "D": -0.192}, "reverse_barrier": {"H": -0.13, "D": -0.092}, "reaction_energy": {"H": -0.141, "D": -0.1}}}, "rates": {"about": "Estimates as (kT/h) exp(−barrier/kT), with any zero-point term above, and with no entropy or tunnelling. They are for atoms that already lie as at that end, so the supply of a reactant isn't in them. A barrier under 0.15 eV has none, nor has a path with no top between its ends, or an end that is held or that lies over a dip. The isotope ratio is from the harmonic partition functions of the modes above. An error of 0.1 eV is a factor of 18 at 125 °C, and of 6 at 400 °C.", "reverse at 125 °C": {"log10_per_second": {"HSE06": 4.4, "HISS": 3.8, "LC-ωPBE": 3.9, "r²SCAN": 4.3, "r²SCAN+rVV10": 4.3, "RPBE": 4.7}, "spread_in_decades": 0.9, "rate_over_that_with_D_for_every_moving_H": 2.9}, "reverse at 400 °C": {"log10_per_second": {"HSE06": 8.1, "HISS": 7.8, "LC-ωPBE": 7.8, "r²SCAN": 8.1, "r²SCAN+rVV10": 8.1, "RPBE": 8.3}, "spread_in_decades": 0.5, "rate_over_that_with_D_for_every_moving_H": 1.9}}, "electrons_in_HSE06": {"gap of Si, eV": 1.13, "start": {"iao_charges": {"N238": -0.72, "H239": 0.33, "H240": 0.32, "H241": 0.33, "Si100": 0.26}, "hirshfeld_spins": {"Si100": 0.06, "Si83": 0.04, "Si99": 0.04, "Si91": 0.04}}, "top": {"iao_charges": {"N238": -0.85, "H239": 0.31, "H240": 0.3, "H241": -0.03, "Si100": 0.39}, "hirshfeld_spins": {"H241": 0.5, "N238": 0.13, "Hf224": 0.08}, "localised orbitals over the valence edge of Si": [{"eV": 1.02, "spin": "down", "filling": 0.0, "largest_shares": {"H241": 0.44, "N238": 0.07}}]}, "end": {"iao_charges": {"N238": -0.85, "H239": 0.3, "H240": 0.3, "H241": -0.13, "Si100": 0.39}, "hirshfeld_spins": {"Si85": 0.44, "Si90": 0.07}, "localised orbitals over the valence edge of Si": [{"eV": 0.74, "spin": "down", "filling": 0.0, "largest_shares": {"Si85": 0.35, "Si90": 0.06}}]}}, "ends_in_HSE06": {"start": [{"atom": "N238", "bonds_angstrom": {"H239": 1.025, "H241": 1.026, "H240": 1.045, "Si100": 1.861}, "bond_angles_degrees": [104.5, 107.5, 108.5, 109.1, 111.5, 115.5]}, {"atom": "H239", "bonds_angstrom": {"N238": 1.025}}, {"atom": "H240", "bonds_angstrom": {"N238": 1.045}}, {"atom": "H241", "bonds_angstrom": {"N238": 1.026}}, {"atom": "Si100", "bonds_angstrom": {"N238": 1.861, "Si91": 2.328, "Si92": 2.352, "Si99": 2.371}, "bond_angles_degrees": [90.3, 105.2, 111.6, 114.7, 116.1, 116.3]}], "end": [{"atom": "N238", "bonds_angstrom": {"H239": 1.012, "H240": 1.012, "Si100": 1.763, "Hf224": 2.631}, "bond_angles_degrees": [89.1, 93.7, 105.6, 109.2, 110.5, 143.5]}, {"atom": "H239", "bonds_angstrom": {"N238": 1.012}}, {"atom": "H240", "bonds_angstrom": {"N238": 1.012}}, {"atom": "H241", "bonds_angstrom": {"Si90": 1.532}}, {"atom": "Si100", "bonds_angstrom": {"N238": 1.763, "Si91": 2.336, "Si92": 2.361, "Si99": 2.428}, "bond_angles_degrees": [99.6, 107.2, 108.0, 108.3, 114.4, 118.9]}]}, "near_atoms_in_HSE06_angstrom": {"start": {"H241": [-1.36, -1.59, 0.99], "N238": [-1.05, -2.53, 0.73], "H239": [-1.71, -3.22, 1.12], "Hf224": [1.02, -0.25, 2.27], "O164": [-1.01, -0.06, 2.04], "O112": [2.27, -0.45, 0.5], "H240": [-0.13, -2.64, 1.21], "Si90": [1.21, 1.82, -1.93], "Si91": [-1.69, -0.92, -2.12], "Si101": [2.81, 0.52, -0.75], "Si100": [-0.91, -2.86, -1.09], "O109": [-0.39, 2.86, 0.78], "O108": [-3.02, 0.93, 0.53], "Hf141": [-1.73, 1.95, 1.96], "Si82": [-0.22, 0.5, -3.31], "Si97": [-3.33, 0.25, -0.95], "O192": [1.19, -2.42, 2.1], "Si98": [0.18, 3.49, -0.62], "Si92": [1.17, -3.67, -1.85], "Hf154": [3.26, -2.34, 1.52], "Hf168": [-1.86, -0.73, 4.02], "O106": [-4.46, -0.87, -0.28], "O157": [-3.49, -1.57, 2.82], "O210": [-1.19, -2.67, 4.09], "Si99": [-2.51, -4.6, -0.92], "Si83": [-2.99, -2.22, -3.58], "Si85": [2.51, 3.21, -3.37], "Hf182": [0.66, -3.69, 3.73], "O110": [-2.75, -4.85, 0.69], "O144": [-0.23, 5.16, 3.01], "Si84": [-0.11, -4.97, -3.4], "Hf146": [-3.49, -5.48, 2.45]}, "top, those over 0.1 Å from the start": {"H241": [0.0, 0.0, 0.0], "N238": [-0.64, -1.94, 0.54], "H239": [-1.5, -1.6, 0.93], "Hf224": [0.92, -0.33, 2.19], "O164": [-1.1, 0.04, 2.22], "O112": [2.38, -0.48, 0.52], "H240": [-0.15, -2.52, 1.23], "Si100": [-0.79, -2.71, -1.02], "O192": [1.24, -2.5, 2.19], "Si99": [-2.41, -4.49, -0.81]}, "end, those over 0.1 Å from the start": {"H241": [-0.08, 0.76, -0.43], "N238": [-0.65, -1.85, 0.62], "H239": [-1.44, -1.22, 0.72], "Hf224": [0.91, -0.42, 2.19], "O164": [-1.09, 0.07, 2.22], "O112": [2.4, -0.53, 0.55], "H240": [-0.76, -2.52, 1.37], "Si90": [0.82, 1.48, -1.44], "Si100": [-0.74, -2.65, -0.94], "O109": [-0.38, 3.09, 0.94], "O192": [1.26, -2.54, 2.19], "Si98": [0.16, 3.57, -0.53], "Si92": [1.22, -3.58, -1.86], "Si99": [-2.37, -4.44, -0.78], "Si85": [2.57, 3.34, -3.43]}}, "other_routes_in_r²SCAN": ["Its top lies 0.17 eV over the given one's, and in it Si91–Si100 also breaks and Si100–N238 doesn't change as named.", "Its top lies 0.06 eV over the given one's, and in it Si100–N238 doesn't change as named."], "run_times": ["r²SCAN relaxation in our DFT code (237 atoms): 120 s on 16 vCPUs (AMD EPYC).", "r²SCAN single point with a search for lower states in our DFT code, 5 runs (236 to 240 atoms): 216 to 743 s each on 16 vCPUs (AMD EPYC, Intel Xeon).", "sketches of the reaction's routes from a model of springs: 5 s on 2 vCPUs (AMD EPYC).", "searches for saddles and their ends with a learned potential, and not DFT (240 atoms): 137 s on one shared H100.", "r²SCAN single point in our DFT code, 8 runs (240 atoms): 114 to 492 s each on 16 vCPUs (AMD EPYC, AMD EPYC 9755, Intel Xeon, Intel Xeon 6975P-C).", "r²SCAN relaxation of a reaction's end in our DFT code, 17 runs (236 to 240 atoms): 175 to 2,369 s each on 16 vCPUs (AMD EPYC, Intel Xeon, Intel Xeon 6975P-C).", "search of the reaction's routes with the learned potential PET-MAD (240 atoms): 1,058 s on 16 vCPUs (AMD EPYC).", "r²SCAN elastic band in our DFT code, 3 runs (240 atoms): 1,515 to 2,772 s each on 32 vCPUs (AMD EPYC, AMD EPYC 9755).", "HSE06 relaxation in our DFT code (237 atoms): 712 s on 16 vCPUs (AMD EPYC).", "HSE06 single point with a search for lower states in our DFT code (237 atoms): 1,194 s on 32 vCPUs (AMD EPYC).", "HSE06 relaxation of a reaction's end in our DFT code, 2 runs (240 atoms): 781 to 1,741 s each on 32 vCPUs (AMD EPYC, Intel Xeon).", "HSE06 elastic band in our DFT code (240 atoms): 380 s on one H100.", "HSE06 single point with a search for lower states in our DFT code, 3 runs (240 atoms): 57 to 78 s each on one H100.", "HSE06 relaxation of a reaction's end in our DFT code (236 atoms): 35 s on one H200.", "HSE06 single point with a search for lower states in our DFT code (236 atoms): 48 s on one H200.", "HISS single point with a search for lower states in our DFT code, 3 runs (240 atoms): 69 to 90 s each on one H100.", "HISS single point with a search for lower states in our DFT code (237 atoms): 1,365 s on 32 vCPUs (AMD EPYC).", "HISS single point with a search for lower states in our DFT code (236 atoms): 64 s on one H200.", "RPBE single point with a search for lower states in our DFT code, 5 runs (236 to 240 atoms): 186 to 646 s each on 16 vCPUs (AMD EPYC, Intel Xeon).", "r²SCAN+rVV10 single point with a search for lower states in our DFT code, 5 runs (236 to 240 atoms): 256 to 491 s each on 16 vCPUs (AMD EPYC, Intel Xeon).", "LC-ωPBE single point with a search for lower states in our DFT code, 3 runs (240 atoms): 122 to 224 s each on one H100.", "LC-ωPBE single point with a search for lower states in our DFT code, 2 runs (236 to 237 atoms): 123 to 148 s each on one H200.", "r²SCAN displacements of hydrogen in our DFT code, 3 runs (240 atoms): 574 to 1,567 s each on 16 vCPUs (AMD EPYC, Intel Xeon)."]}